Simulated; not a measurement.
{"formula": "Ca4SnS5", "space_group": "I4/mmm", "property": "large polarons", "method": {"name": "r²SCAN, by Fröhlich's model and Feynman's solution of it, from the band masses, the Born charges and the vibrations at Γ", "program": "dft", "known_error": "In our tests on six simple semiconductors and halides, the electrons' coupling lay within 20% of the value that follows from measurements in five (listed by Devreese, arXiv:cond-mat/0004497) and was half of it in CuCl (whose measured phonon we took from memory), and holes, edges of d or f bands and compounds of Pb, Bi or Po weren't tested."}, "notes": ["The values leave out spin–orbit coupling."], "caution": "Some of these results are doubtful; see the notes after them.", "values": {"electron_frohlich_coupling": null, "electron_polaron_binding_meV": null, "electron_polaron_mass_m_e": null, "hole_frohlich_coupling": null, "hole_polaron_binding_meV": null, "hole_polaron_mass_m_e": null, "mean_longitudinal_polar_phonon_meV": null}, "structure": {"cell": {"a": 4.046, "c": 28.675}, "sites": [["Ca", "4e", 0, 0, 0.2008], ["Ca", "4e", 0, 0, 0.3995], ["Sn", "2a", 0, 0, 0], ["S", "2b", 0, 0, 0.5], ["S", "4e", 0, 0, 0.1016], ["S", "4e", 0, 0, 0.2998]], "relaxed_in": "r²SCAN", "starting_structure": "a calculated one, made by putting other elements into a structure from the Materials Project or the Crystallography Open Database and relaxing it with the learned potential PET-OMat"}, "ground_state": {"method": "r²SCAN", "program": "dft", "energy_above_hull_meV_per_atom": 28, "magnetic_order": "none"}, "notes_on_the_results": {"notes": ["A vibration at Γ is imaginary, at 41i cm⁻¹, so the crystal would distort. That vibration's kinetic energy is 80% S and 20% Sn. The model can't be solved with that vibration. ε∞, which doesn't depend on the vibrations, is 8.47.", "The remaining notes are on the crystal's structure and ground state.", "At its size, the gap in r²SCAN is typically 20 to 40% too narrow, by our tests, and can be under half the real one."]}, "run_times": {"this_property": ["r²SCAN DFPT Γ-point phonons, permittivity and Born charges with their ground state (10 atoms, 243 k-points, 576-point k-mesh for the density and further k-points of its own for the field's response): 71 s on 16 vCPUs (AMD EPYC).", "r²SCAN single point with band energies (10 atoms, 49 k-points, bands at 105 k-points): 8 s on 16 vCPUs (AMD EPYC).", "Together these used 21 vCPU-minutes."]}}